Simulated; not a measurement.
{"formula": "Na2NiNpO6", "space_group": "I4/mmm", "property": "band gap", "method": {"name": "HSE06, without phonons or spin–orbit coupling, but for the values that name the coupling", "program": "dft", "known_error": "In our tests on 44 magnetic insulators of 3d metals, HSE06 missed the measured gap, mostly an edge of absorption, by 0.7 eV on average, and was usually too wide."}, "notes": ["The least direct gap is taken within one spin.", "HSE06's band edges were sought on its k-mesh, at points where the ground state's bands lie at or near their edges, and where its own levels pointed to a narrower gap. So a place that symmetry doesn't fix is usually taken from those bands, and is only rough.", "HSE06 can hold up moments and open a false gap in a compound that is really a metal, as many with one d electron or a mixed valence are.", "That is with the moments along c, and is only an estimate, since a magnet's band edges may be other states in the two methods.", "Coordinates of k are in the reciprocal axes of the conventional cell.", "The remaining notes are on the crystal's structure and ground state.", "r²SCAN+U can choose the wrong magnetic order, or give one to a crystal that really has none.", "With a U, an order of the d orbitals can distort a crystal far more than it really does."], "caution": "The crystal's structure or ground state is in some doubt; see the notes after the results.", "values": {"band_gap_eV": 1.89, "gap_type": "indirect", "valence_top_at": "zone-boundary point k = (0.5, 0, 0.5)", "conduction_bottom_at": "near k = (0.2, 0.2, 0)", "least_direct_gap_eV": 1.93, "least_direct_gap_at": "zone-boundary point k = (0.5, 0, 0.5)", "band_gap_with_spin_orbit_eV": 1.77, "sizes_of_the_largest_moments_within_atomic_spheres_μB": {"Ni": 0.92, "Np": 0.12}}, "structure": {"cell": {"a": 5.507, "c": 8.026}, "sites": [["Na", "4d", 0, 0.5, 0.25], ["Ni", "2a", 0, 0, 0], ["Np", "2b", 0, 0, 0.5], ["O", "4e", 0, 0, 0.26], ["O", "8h", 0.2399, 0.2399, 0]], "relaxed_in": "r²SCAN+U (U = 2.4 eV on Ni)", "starting_structure": "a calculated one from the Alexandria database"}, "ground_state": {"method": "r²SCAN+U", "program": "dft", "energy_above_hull_meV_per_atom": 124, "band_gap_eV": 0.44, "band_gap_with_spin_orbit_eV": 0.32, "magnetic_order": "ferromagnetic", "kind_of_order_is_decided_in_this_method": false}, "notes_on_the_results": {"notes": ["Both edges belong to the majority spin.", "The gap with spin–orbit coupling is HSE06's, less the 0.12 eV that the coupling takes from the gap in r²SCAN+U on this structure.", "The coupling changes the ground state's gap by at most a third, and on average narrows its direct gaps by under a third of the least one, so the bands are taken not to be inverted by it.", "The remaining notes are on the crystal's structure and ground state.", "The crystal's relaxation began in space group Fm-3m with 10 atoms in the primitive cell, and didn't keep that symmetry.", "The magnetic order is undecided, since the lowest states are too close to rank with confidence."]}, "run_times": {"this_property": ["HSE06 single point with band energies, 2 runs (10 atoms, 75 k-points, spin-polarised): 32 s (bands at 1 k-point) and 64 s (bands at 4 k-points) on 16 vCPUs."]}}